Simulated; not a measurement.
{"formula": "SrTiPt", "space_group": "P4/nmm", "property": "optical response and colour of a metal", "method": {"name": "r²SCAN", "program": "dft", "known_error": "In our tests on 21 metals, its reflectance near 633 nm missed the measured one by 4 percentage points in the median, but by 19 to 28 in copper, TiN and AuAl₂, and in an earlier test by 38 in VN."}, "notes": ["The spectrum is that of independent particles, without local fields or spin–orbit coupling. The free electrons' damping isn't calculated, but taken as 0.1 eV. The transitions between bands are smeared by 0.1 eV, and their lifetimes, which would smooth peaks and dips, are left out.", "A reflectance is a flat surface's at normal incidence, and the colour is that of its mirror reflection in daylight. They and ε are means over polarisations. The film is free-standing and has that mean ε, and the sunlight is AM1.5G. The sphere is far smaller than the wavelength, and a value for a range is a mean over photon energy.", "The lowest plasmon is taken as the first energy at which ε₁ rises through zero with an ε₂ under 2, or under 5 if that zero is sharp. The strongest peak of energy loss can lie far higher. Over 8 eV ε₁ often grazes zero, so the plasmon can be many eV wide, and another zero could have counted. Its energy hasn't been tested against measurement."], "values": {"unscreened_plasma_energy_of_free_electrons_eV": 3.32, "least_unscreened_plasma_energy_over_polarisations_eV": 1.39, "polarisation_of_plasmon_and_onset": "across c", "lowest_plasmon_eV": 10.83, "interband_onset_eV": null, "reflectance_percent": {"450 nm": 42, "550 nm": 43, "633 nm": 46, "650 nm": 46}, "permittivity_at_633_nm": {"ε1": 2.0, "ε2": 14}, "interband_ε2": {"0.5 eV": 23, "0.75 eV": 16, "1 eV": 7.7, "1.25 eV": 9.9, "1.5 eV": 18, "2 eV": 14, "3 eV": 6.3, "5 eV": 6.5}, "colour_CIELAB": {"L*": 72, "a*": 2, "b*": 4, "C*": 4}, "sunlight_absorbed_by_an_opaque_piece_percent": 54, "daylight_through_a_10_nm_film_percent": 36, "width_of_hyperbolic_range_eV": 0.0, "absorption_of_a_small_sphere_in_water_um2_per_um3": {"400 to 700 nm": 21, "700 to 1350 nm": 6.8}, "mean_interband_ε2_from_800_to_2500_nm": 13}, "structure": {"origin_choice": 2, "cell": {"a": 4.494, "c": 7.407}, "sites": [["Sr", "2c", 0.25, 0.25, 0.3505], ["Ti", "2a", 0.75, 0.25, 0], ["Pt", "2c", 0.25, 0.25, 0.833]], "relaxed_in": "r²SCAN", "starting_structure": "a calculated one from the Alexandria database"}, "ground_state": {"method": "r²SCAN", "program": "dft", "energy_above_hull_meV_per_atom": 41, "magnetic_order": "none"}, "notes_on_the_results": {"notes": ["The free electrons' plasma energy is 3.32 eV (3.9 across c and 1.4 along c). The plasmon is given for light polarised across c, where the crystal conducts best. That polarisation's ε₁ first rises through zero at 1.09 eV, but with an ε₂ of 9.0 that is too damped to count as a plasmon. The lowest zero that is sharp, or has little loss, is the plasmon at 10.83 eV.", "Up to 8 eV, the mean ε₂ of the transitions between bands has local peaks of 19 at 1.6 eV, 15 at 4.5 eV and 8.7 at 5.8 eV. For light polarised across c, the ε₂ of the transitions between bands is already over 1 at 0.3 eV, the lowest energy that is looked at, so no onset is given. A clear window, in which it stays under 1 just above the plasmon, is looked for only where the plasmon lies under 5 eV.", "At 633 nm, depending on the polarisation, it reflects 45% across c and 48% along c, a contrast of 3 points.", "Between 0.5 and 5 eV, a small sphere of it in water absorbs with its most prominent peak at 3.78 eV, where its cross-section for each volume is 37 μm² per μm³ and ε is 1.6 + 6.2i for the polarisation that absorbs most. By 5 eV that cross-section has risen further, to 68. The sphere's plasmon needs ε₁ near −3.5 and a small ε₂.", "From 2.19 eV to 2.53 eV, ε₁ is negative for one polarisation and positive for another, and that is the widest of several such stretches. But to count as hyperbolic it has to be larger in size than ε₂ in both, and no such range is 0.05 eV wide. Within that stretch it comes nearest at 2.36 eV, where ε is 3.1 + 9.7i across c and −2.9 + 11i along c."]}, "run_times": {"this_property": ["r²SCAN single point with independent-particle optics (6 atoms, 384 k-points, 192-point k-mesh for the optics, 113 bands, k·p interpolation between the k-points): 55 s on 4 vCPUs (AMD EPYC)."]}}